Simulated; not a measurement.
{"formula": "Ni2ZnIn2", "space_group": "Immm", "property": "relaxed structure and formation energy", "method": {"name": "r²SCAN", "program": "dft", "known_error": "On alloys and other crystals with few anions or none in our tests, it missed measured formation enthalpies by 0.05 eV per atom and volumes by 1.5% on average. Its competing phases and elements may have used any of our builds. Put on one zero, their energies agreed within 0.13 meV per atom in nine of ten, but about one magnetic run in fifty ended in another state."}, "notes": ["A learned potential took the relaxation's first steps, and DFT finished it. No distortion of lower symmetry was looked for, except any that an order of spins or orbitals brings, so the crystal may be unstable against one.", "The hull is built from a list of measured and predicted phases of these elements, in the same method. Most of those were relaxed by a learned potential and then loosely by DFT, which in a few left the potential's cell as it was.", "In our tests the cohesive energies of 22 transition metals missed by 0.4 eV per atom on average, and a compound carries its elements' errors in proportion.", "The states at the Fermi level are averaged over about 0.1 eV.", "The formation energy is relative to ferromagnetic fcc Ni, hcp Zn and tetragonal In.", "Our list of phases has no other structure of this formula, so none was compared."], "structure": {"cell": {"a": 3.93, "b": 5.19, "c": 7.674}, "sites": [["Ni", "4g", 0, 0.2632, 0], ["Zn", "2b", 0, 0.5, 0.5], ["In", "4i", 0, 0, 0.3019]], "relaxed_in": "r²SCAN", "before_relaxation": {"source": "a calculated one from the Alexandria database", "space_group": "Immm", "cell": {"a": 3.969, "b": 5.258, "c": 7.817}, "sites": [["Ni", "4g", 0, 0.2651, 0], ["Zn", "2b", 0, 0.5, 0.5], ["In", "4i", 0, 0, 0.3006]]}}, "values": {"formation_energy_eV_per_atom": -0.162, "energy_above_hull_meV_per_atom": 65, "cohesive_energy_eV_per_atom": 3.28, "band_gap_eV": 0.0, "states_at_fermi_level_per_eV_per_atom": 0.45, "unenhanced_sommerfeld_coefficient_mJ_per_K2_per_mol_of_atoms": 1.06, "density_g_per_cm3": 8.75, "volume_Å3_per_atom": 15.65, "magnetic_order": "none", "dimensions_of_bonding": 3, "is_polar": false, "nearest_neighbours_Å": {"Ni–Zn": 2.39, "Ni–In": 2.69}, "neighbours": {"Ni": "2 Zn at 2.39 Å, 2 Ni at 2.46 and 2.73 Å and 6 In (2 at 2.69 and 4 at 2.77 Å)", "Zn": "4 Ni at 2.39 Å and 8 In (4 at 3.01 and 4 at 3.04 Å) [distorted icosahedron]", "In": "6 Ni (2 at 2.69 and 4 at 2.77 Å), 4 Zn (2 at 3.01 and 2 at 3.04 Å) and 5 In (1 at 3.04 and 4 at 3.35 Å)"}, "shortest_distances_of_other_pairs_Å": {"Zn–Zn": 3.93}, "lowest_mixture_of_other_formulas": [{"formula": "Ni2In3", "space_group": "P-3m1", "share_of_atoms": 0.667, "formation_energy_eV_per_atom": -0.223, "structure_is_from": "the Materials Project"}, {"formula": "NiZn", "space_group": "P4/mmm", "share_of_atoms": 0.209, "formation_energy_eV_per_atom": -0.254, "structure_is_from": "the Materials Project"}, {"formula": "Ni16Zn53", "space_group": "Cmce", "share_of_atoms": 0.124, "formation_energy_eV_per_atom": -0.201, "structure_is_from": "the Materials Project"}], "energy_above_that_mixture_meV_per_atom": 65}, "notes_on_the_results": {"notes": ["No lower state came from starting with parallel or opposed spins."]}, "run_times": {"relaxation_and_ground_state": ["The learned potential PET-OMat, first guess at the structure, which DFT may not use (5 atoms): 10 s on 4 vCPUs (AMD EPYC).", "r²SCAN single point, 10 runs: from 6 s (5 atoms, 540 k-points, light settings) to 20 s (5 atoms, 1,200 k-points) on 4 vCPUs (AMD EPYC), summing to 2.1 min.", "r²SCAN single point, 2 runs (10 atoms, 288 k-points, spin-polarised, light settings): 10 to 11 s each on 16 vCPUs (AMD EPYC).", "r²SCAN relaxation (5 atoms, 576 k-points, 5 steps): 15 s on 4 vCPUs (AMD EPYC).", "r²SCAN relaxation (5 atoms, 1,200 k-points, 4 steps): 9 s on 16 vCPUs (AMD EPYC).", "r²SCAN single point with band energies (5 atoms, 576 k-points, bands at 514 k-points): 8 s on 16 vCPUs (AMD EPYC).", "Together these used 20 vCPU-minutes."]}}